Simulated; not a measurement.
{"formula": "LaAg2F6", "space_group": "C2/m", "property": "phonon spectrum", "method": {"name": "harmonic phonons by finite displacements in r²SCAN", "program": "Our DFT code for the forces and phonopy 4.13 for the interpolation, with our own scripts for the force constants and sums", "known_error": "In our tests of r²SCAN, 11 of 136 crystals with a measured structure had an imaginary mode, and in 7 crystals whose lowest mode was at 20i to 73i cm⁻¹, VASP's lay within 9 cm⁻¹ of it."}, "notes": ["The force constants are from frozen waves at 6 distinct wavevectors, on a superlattice that is at least 8 Å across. The softest waves were calculated again with more k-points.", "The electrons are smeared by 0.15 eV, which weakens any anomaly that comes from the Fermi surface.", "The zone's boundary is listed only where a wave doubles the cell.", "The k-points can move a metal's low modes far: in our tests a denser mesh raised one by half in one metal, and made a large imaginary one real in another.", "The spectrum is that of this magnetic state, and weak moments that the real metal lacks could hide an instability.", "The dispersion's lines are in the reciprocal axes of the conventional cell, and run from Γ up to the wave that doubles the primitive cell. A point with * is interpolated, which is least sure for the lowest branches, and can make a real mode imaginary. On a superlattice under 10 Å across, a low mode with * can be off by half or more, as one was in our test of HfVGe.", "A negative frequency is an imaginary one.", "Wavevectors q are in the reciprocal axes of the conventional cell.", "The remaining notes are on the crystal's structure and ground state.", "Without a U, r²SCAN can turn an insulating oxide or halide with moments into a metal.", "r²SCAN can give a metal moments that are too large, or that the real one lacks, and can choose the wrong order."], "caution": "Some of these results are doubtful; see the notes after them.", "values": {"has_imaginary_modes": true, "most_imaginary_frequency_cm-1": -33, "most_imaginary_at": "q = (1/2, 1/2, 1/2)", "highest_frequency_cm-1": 498, "optical_frequencies_at_gamma_cm-1": [72, 81, 85, 91, 96, 103, 126, 141, 142, 150, 185, 196, 197, 209, 213, 224, 251, 293, 311, 320, 331, 350, 453, 458], "frequencies_at_zone_boundary_cm-1": {"q = (1/2, 1/2, 1/2)": [-33, 65, 79, 85, 86, 94, 97, 129, 132, 133, 149, 166, 176, 181, 189, 207, 215, 231, 238, 244, 275, 281, 286, 359, 384, 388, 459], "q = (1, 0, 1/2)": [19, 44, 76, 79, 89, 100, 113, 114, 116, 129, 137, 138, 159, 180, 191, 209, 219, 254, 255, 259, 275, 294, 300, 304, 339, 443, 455], "q = (1/2, 1/2, 0)": [32, 47, 67, 75, 78, 94, 101, 114, 119, 122, 134, 156, 157, 170, 201, 205, 212, 242, 246, 258, 275, 284, 327, 328, 348, 434, 457], "q = (1, 0, 0)": [33, 45, 46, 46, 84, 88, 94, 105, 107, 134, 139, 145, 155, 161, 200, 206, 210, 220, 246, 248, 300, 306, 325, 328, 346, 387, 498], "q = (0, 0, 1/2)": [42, 52, 58, 84, 89, 100, 105, 118, 124, 130, 133, 142, 149, 182, 182, 214, 214, 256, 260, 270, 282, 283, 296, 307, 343, 440, 453]}, "dispersion_cm-1": {"(ζ, 0, 0)": {"ζ = 0": [0, 0, 0, 72, 81, 85, 91, 96, 103, 126, 141, 142, 150, 185, 196, 197, 209, 213, 224, 251, 293, 311, 320, 331, 350, 453, 458], "ζ = 1/2*": [17, 21, 63, 65, 70, 80, 91, 99, 105, 124, 137, 140, 147, 192, 198, 205, 216, 222, 247, 263, 291, 296, 309, 322, 330, 436, 481], "ζ = 1": [33, 45, 46, 46, 84, 88, 94, 105, 107, 134, 139, 145, 155, 161, 200, 206, 210, 220, 246, 248, 300, 306, 325, 328, 346, 387, 498]}, "(0, ζ, 0)": {"ζ = 0": [0, 0, 0, 72, 81, 85, 91, 96, 103, 126, 141, 142, 150, 185, 196, 197, 209, 213, 224, 251, 293, 311, 320, 331, 350, 453, 458], "ζ = 1/2*": [46, 53, 60, 73, 80, 85, 107, 111, 116, 130, 137, 152, 157, 173, 194, 203, 213, 221, 246, 249, 258, 327, 328, 343, 354, 404, 467], "ζ = 1": [33, 45, 46, 46, 84, 88, 94, 105, 107, 134, 139, 145, 155, 161, 200, 206, 210, 220, 246, 248, 300, 306, 325, 328, 346, 387, 498]}, "(0, 0, ζ)": {"ζ = 0": [0, 0, 0, 72, 81, 85, 91, 96, 103, 126, 141, 142, 150, 185, 196, 197, 209, 213, 224, 251, 293, 311, 320, 331, 350, 453, 458], "ζ = 1/4*": [25, 36, 71, 71, 76, 85, 99, 108, 115, 128, 134, 143, 159, 173, 190, 203, 214, 221, 237, 274, 294, 302, 309, 323, 339, 448, 454], "ζ = 1/2": [42, 52, 58, 84, 89, 100, 105, 118, 124, 130, 133, 142, 149, 182, 182, 214, 214, 256, 260, 270, 282, 283, 296, 307, 343, 440, 453]}}, "density_of_states": {"bin_width_cm-1": 25, "percent_of_modes": [1, 4, 8, 10, 9, 10, 8, 6, 7, 6, 6, 6, 5, 4, 2, 1, 1, 2, 3, 1], "percent_imaginary": 0.4}, "mean_frequency_cm-1": null, "zero_point_energy_meV_per_atom": null, "vibrational_entropy_J_per_K_mol_atoms": null, "isochoric_heat_capacity_J_per_K_mol_atoms": null}, "structure": {"cell": {"a": 13.498, "b": 4.463, "c": 4.557, "beta": 103.37}, "sites": [["Ag", "4i", 0.2531, 0, 0.6944], ["La", "2a", 0, 0, 0], ["F", "4i", 0.0908, 0, 0.5759], ["F", "4i", 0.1939, 0, 0.1395], ["F", "4i", 0.4155, 0, 0.8415]], "relaxed_in": "r²SCAN", "starting_structure": "a calculated one from the Alexandria database"}, "ground_state": {"method": "r²SCAN", "program": "our DFT code", "energy_above_hull_meV_per_atom": 88, "magnetic_order": "ferromagnetic"}, "notes_on_the_results": {"notes": ["There are imaginary modes at 1 of the 6 wavevectors that were calculated. The lowest calculated mode is 33i cm⁻¹ at q = (1/2, 1/2, 1/2). It has 85% of its kinetic energy on F and 14% on Ag. F moves furthest. So in r²SCAN the crystal would distort at 0 K, but that functional can invent such a mode in a magnetic metal. In our test it gave a stable ferromagnet (hcp Co) a mode of about 250i cm⁻¹ in two codes, where PBEsol has a real one at 266 cm⁻¹.", "The sums over the modes don't count as values, since they need every mode to be real. With every imaginary mode, which is 0.5% of all, taken as a real one of the same size, the sums over the zone give a mean frequency of 196 cm⁻¹, a zero-point energy of 36.4 meV per atom, and at 298 K an entropy of 32.5 and a heat capacity of 22.8 J/(K·mol of atoms).", "It's calculated as a metal, without LO–TO splitting, so if the real crystal has a gap, the top of each band of modes may be too low.", "The forces are those of its calculated ferromagnetic order at 0 K."]}, "run_times": {"this_property": ["Our DFT code, r²SCAN single point, 132 runs (spin-polarised): from 22 s (9 atoms, 480 k-points) to 4.8 min (18 atoms, 540 k-points) on 16 vCPUs, summing to 3.3 h.", "phonopy, phonon spectrum and thermal properties from given force constants (9 atoms): 2 s on 4 vCPUs (Intel Xeon).", "phonopy, phonon density of states from given force constants (9 atoms): 2 s on 4 vCPUs (Intel Xeon).", "phonopy, phonon dispersion from given force constants (9 atoms): 1 s on 4 vCPUs (Intel Xeon).", "Together these used 53 vCPU-hours."]}}